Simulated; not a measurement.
{"formula": "PaS2Cl", "space_group": "Cmcm", "property": "relaxed structure and formation energy", "method": {"name": "r²SCAN+rVV10", "program": "dft", "known_error": "On compounds of Pa to Cm in our tests, with or without rVV10, it missed over 50 measured formation enthalpies by 0.07 to 0.08 eV per atom and 147 volumes by 2.2% on average. Its competing phases and elements may have used any of our builds. Put on one zero, their energies agreed within 0.13 meV per atom in nine of ten, but about one magnetic run in fifty ended in another state."}, "notes": ["The values with spin–orbit coupling rest on a further run, with no atom moved. All the others leave it out. With Pa to Cm we haven't tested the coupling's effect on the formation energy against measurement, and it can differ much between functionals and between programs.", "The hull is built from a list of measured and predicted phases of these elements, in the same method. Most of those were relaxed by a learned potential and then loosely by DFT, which in a few left the potential's cell as it was.", "In our tests the cohesive energies of Th to Cm missed by up to 1 eV per atom.", "Our list of phases has no other structure of this formula, so none was compared.", "Few compounds of Pa have been made, so a missing competing phase is likelier than usual.", "Protactinium has no stable isotope, so this crystal is radioactive."], "caution": "Some of these results are doubtful; see the notes after them.", "values": {"formation_energy_eV_per_atom": -1.883, "energy_above_hull_meV_per_atom": 8, "cohesive_energy_eV_per_atom": 5.46, "band_gap_eV": 0.42, "gap_is_direct": false, "least_direct_gap_eV": 0.64, "density_g_per_cm3": 5.99, "volume_Å3_per_atom": 22.91, "magnetic_order": "none", "formation_energy_with_spin_orbit_eV_per_atom": -1.897, "band_gap_with_spin_orbit_eV": 0.32, "least_direct_gap_with_spin_orbit_eV": 0.53, "dimensions_of_bonding": 2, "is_polar": false, "nearest_neighbours_Å": {"Pa–S": 2.71, "Pa–Cl": 2.76}, "neighbours": {"Pa": "6 S (4 at 2.71 and 2 at 2.81 Å) and 2 Cl at 2.76 Å", "S": "3 Pa (2 at 2.71 and 1 at 2.81 Å)", "Cl": "2 Pa at 2.76 Å (88° apart)"}, "shortest_distances_of_other_pairs_Å": {"Pa–Pa": 3.85}, "lowest_mixture_of_other_formulas": [{"formula": "Pa2S5", "space_group": "C2/c", "share_of_atoms": 0.7, "formation_energy_eV_per_atom": -1.776, "structure_is_from": "Alexandria"}, {"formula": "PaCl5", "space_group": "C2/c", "share_of_atoms": 0.3, "formation_energy_eV_per_atom": -2.158, "structure_is_from": "the Materials Project"}], "energy_above_that_mixture_meV_per_atom": 8}, "structure": {"cell": {"a": 3.852, "b": 11.745, "c": 8.1}, "sites": [["Pa", "4c", 0, 0.2517, 0.25], ["S", "8f", 0, 0.1484, 0.5636], ["Cl", "4c", 0, 0.5833, 0.25]], "relaxed_in": "r²SCAN+rVV10", "before_relaxation": {"source": "a calculated one from the Alexandria database", "space_group": "Cmcm", "cell": {"a": 3.855, "b": 13.773, "c": 8.133}, "sites": [["Pa", "4c", 0, 0.2482, 0.25], ["S", "8f", 0, 0.1635, 0.5661], ["Cl", "4c", 0, 0.6051, 0.25]]}}, "notes_on_the_results": {"notes": ["DFT reaches this structure both by itself and after a learned potential has taken the relaxation's first steps. No distortion of lower symmetry was looked for, except any that an order of spins or orbitals brings, so the crystal may be unstable against one.", "With a gap as narrow as this crystal's, r²SCAN+rVV10 can put the wrong valley lowest, as it does in Ge.", "Through its 6 S and 2 Cl, Pa shares faces with 2 Pa, and edges with 4 Pa.", "The strongest bonds, judged by their lengths, form layers, and the shortest contact between those is S–S at 3.63 Å.", "The formation energy is relative to tetragonal Pa, orthorhombic S₈ and Cl₂ molecules.", "No moments survive from a start with parallel spins.", "The band gap is indirect, from Γ to the zone-boundary point k = (0.5, 0.5, 0.5). The least direct gap lies at Γ. Here k is in the reciprocal axes of the conventional cell.", "Spin–orbit coupling changes the gap by at most a third, and on average narrows the direct gaps by under a third of the least one, so the bands are taken not to be inverted by it.", "In r²SCAN+rVV10, a gap as narrow as this crystal's is often half the real one, or less."]}, "run_times": {"relaxation_and_ground_state": ["The learned potential PET-MAD, first guess at the structure, which DFT may not use (8 atoms): 20 s on 4 vCPUs (AMD EPYC).", "r²SCAN+rVV10 single point, 5 runs (8 atoms): from 8 s (81 k-points) to 18 s (320 k-points) on 4 vCPUs (Intel Xeon), summing to 71 s.", "r²SCAN+rVV10 relaxation, 3 runs (8 atoms): from 10 s (48 k-points, 4 steps) to 22 s (96 k-points, 9 steps) on 4 vCPUs (Intel Xeon), summing to 50 s.", "r²SCAN+rVV10 relaxation (8 atoms, 240 k-points, 2 steps): 5 s on 16 vCPUs (AMD EPYC).", "r²SCAN+rVV10 single point with band energies (8 atoms, 120 k-points, bands at 141 k-points): 11 s on 16 vCPUs (Intel Xeon).", "r²SCAN+rVV10 single point with band energies (8 atoms, 120 k-points, bands at 43 k-points): 12 s on 4 vCPUs (Intel Xeon).", "r²SCAN+rVV10+SOC single point with band energies, 2 runs (8 atoms, 81 k-points): 8 s (bands at 13 k-points) and 11 s (with a search for the band edges over many further k-points) on 16 vCPUs (Intel Xeon).", "Together these used 20 vCPU-minutes."]}}